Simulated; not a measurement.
{"formula": "K3Pu2HfSe6", "space_group": "C2/m", "property": "magnetic ground state among collinear orders", "method": {"name": "r²SCAN+rVV10", "program": "dft", "known_error": "On compounds of Ce, Yb and the actinides in our tests, it told rightly whether a magnet has a net moment or is an antiferromagnet in 29 of 41, and gave moments to 30 of 43 that have no magnetic order."}, "notes": ["The moments are spins alone, and a site's is that within a sphere whose radius is about 0.4 of its atom's shortest bond.", "A label such as Se1 counts that element's sites, in the structure's order.", "The values with spin–orbit coupling rest on a further run, with no atom moved and the spins started along c. All the others leave it out. A small change in an actinide's spin doesn't show that the coupling matters little.", "The polarisation is averaged over about 0.1 eV.", "A partly filled 5f shell has several states in r²SCAN, and a calculation can end in one that is up to 0.1 eV per atom above the lowest, with another gap and another ranking of the magnetic orders. In our tests, r²SCAN's volumes for metals with moments on plutonium ran from 6% too small to 10% too large.", "The moments on plutonium are the spins alone, without the orbital moment, which opposes the spin and is usually as large or larger. The real moments on plutonium, and their order, may be quite different, and in many such metals they vanish. With five 5f electrons plutonium's real moment is about 1 μB at most, and with six it is zero, so a larger spin here doesn't mean a larger real moment.", "r²SCAN+rVV10 can give a metal moments that are too large, or that the real one lacks, and can choose the wrong order."], "caution": "Some of these results are doubtful; see the notes after them.", "values": {"magnetic_order": "ferromagnetic", "kind_of_order_is_decided_in_this_method": false, "net_moment_μB_per_formula_unit": 11.0, "magnetisation_T": 0.38, "site_moments_μB": {"Pu": 5.06, "Hf": 0.14, "Se1": -0.04, "Se2": -0.04}, "spin_polarisation_at_fermi_level_percent": 100, "whole_band_gap_of_the_insulating_spin_eV": 2.44, "with_spin_orbit": {"sizes_of_spin_moments_μB": {"Pu": 4.85, "Hf": 0.16}, "net_spin_moment_μB_per_formula_unit": 10.68}, "without_it_on_the_same_k_points": {"sizes_of_spin_moments_μB": {"Pu": 5.06, "Hf": 0.14}, "net_spin_moment_μB_per_formula_unit": 11.0}, "list_of_orders": [{"order": "parallel spins", "energy_meV_per_magnetic_atom": 0}, {"order": "spins opposed in none of the Pu–Pu pairs at 4.18 Å and all at 7.90 Å", "energy_meV_per_magnetic_atom": 0.4}, {"order": "spins opposed in 1/3 of the Pu–Pu pairs at 4.18 Å and none at 7.90 Å", "energy_meV_per_magnetic_atom": 18.9}, {"order": "spins opposed in 2/3 of the Pu–Pu pairs at 4.18 Å and half at 7.90 Å", "energy_meV_per_magnetic_atom": 22}, {"order": "spins opposed in all of the Pu–Pu pairs at 4.18 Å and all at 7.90 Å", "energy_meV_per_magnetic_atom": 43}]}, "structure": {"cell": {"a": 7.209, "b": 12.603, "c": 7.905, "beta": 107.99}, "sites": [["K", "2a", 0, 0, 0], ["K", "4g", 0, 0.3276, 0], ["Pu", "4h", 0, 0.1657, 0.5], ["Hf", "2d", 0, 0.5, 0.5], ["Se", "4i", 0.2598, 0, 0.7082], ["Se", "8j", 0.2231, 0.3457, 0.7062]], "relaxed_in": "r²SCAN+rVV10", "starting_structure": "a calculated one from the Alexandria database"}, "ground_state": {"method": "r²SCAN+rVV10", "program": "dft", "energy_above_hull_meV_per_atom": 7}, "notes_on_the_results": {"notes": ["By their coarse meshes of k-points, the list's energies can be several meV off.", "The magnetic order is undecided, since the lowest states are too close to rank with confidence. One of them has opposed spins and no net moment, and the values are for another.", "This is the lowest state found from 11 collinear starts. The list's distances and energies, per Pu, are from rougher runs with fewer k-points, on the structure relaxed from parallel spins. With the full k-points, and relaxed only where that promised a gain, the best other state lies 0.7 meV per Pu higher. The list leaves out further states, from +23 up.", "It is a half-metal, with its gap in the minority spin. DFT can miss strong correlation in the 5f bands of plutonium, so the real states at the Fermi level may be quite different."]}}